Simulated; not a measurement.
{"fragment": "CH3Cl", "formula": "CH3Cl", "face": "η₂-CuAl(001)", "about": "Part of a network of reactions for the thermal atomic layer deposition of CuAl on itself. The slab was cut from the crystal at rev-vdW-DF2's lattice (a = 12.064, b = 4.085, c = 6.914 Å), and is 11.3 Å thick, with its lowest 70% of atoms held and Al and Cu outermost. That cell is monoclinic, with β = 124.9°. In rev-vdW-DF2 it had the lowest surface energy of 43 endings of 6 low-index faces that aren't polar, each in its smallest cell, at chemical potentials midway between those of the film's equilibria with its two neighbouring solids. In rev-vdW-DF2's tests of this slab with Cl, CO and an adatom, a finer k-mesh than the energies' moved an energy of adsorption by up to 0.02 eV (1.6%), a wider cell (where the site was the same) by 0.01 eV (1.1%), and more held layers by 0.05 eV (3.6%), where the percentages are of those energies' mean size. The film is taken to be this form of the crystal, though it may grow in another, or be amorphous.", "method": "Plane-wave PAW DFT. rev-vdW-DF2 made the structures and vibrations, from starts that learned potentials proposed, and r²SCAN+rVV10, optB88-vdW and RPBE are single points on those structures. optB88-vdW is close kin to rev-vdW-DF2, so their agreement shows little, and RPBE has no dispersion, so it binds large fragments too weakly. A star marks what is adsorbed. Each fragment is alone in its cell on a clean face, where a film that grows is crowded and rough. Energies are electronic, with no zero-point energy unless they say so. The slab is Al60Cu55, with its lowest 80 atoms held, in a cell of 1.23 nm² by 30 Å, with a dipole correction. Its k-mesh is 2×2 shifted for structures and 3×3 shifted for energies, which are extrapolated from a Gaussian smearing of 0.2 eV. Each energy had a search for lower electronic states. rev-vdW-DF2's also tested for a magnet, and the other methods have spin only where it found one. Free molecules and solids were relaxed in rev-vdW-DF2 too, in cells and meshes of their own, and each method has one cutoff for them and the slab. Atoms count as bonded within 1.22 times the sum of their covalent radii plus 0.1 Å, and hollows of different stacking aren't told apart. Wavenumbers are with the slab held still, so by the reduced mass the stretch of a bond to one of its atoms is too low, by up to about half where that atom is much the lighter.", "search": "The learned potential PET-MAD relaxed 40 starts, which were made by docking it at random sites. It then tried 16 changes to the lowest. Another learned potential relaxed 96 more starts. DFT relaxed 5 of the proposed structures.", "known_errors": ["Against 9 binding energies of H, O and small molecules on Ru, Rh and Ir, derived from measurements, the mean absolute error was 0.33 eV (29% of the mean size) in rev-vdW-DF2, 0.49 (43%) in r²SCAN+rVV10, 0.33 (29%) in optB88-vdW and 0.29 (25%) in RPBE. In rev-vdW-DF2, all of them were too strong. RPBE's error is mostly that of NH₃ and two alkanes, which it binds too weakly or not at all. In rev-vdW-DF2, 7 differences between them of over 0.2 eV (0.61 on average) were 25% off, and 100% had the right sign. So rev-vdW-DF2 missed our pass mark (0.2 eV and 25%, with differences under 50% off and 85% right in sign). Trends between faces are barely tested. No measured case had a halogen, a precursor or a large ligand, or was on Mo or a compound.", "A random 75 early fragments were searched again, about three times as hard and from another seed. In rev-vdW-DF2 that found a state over 0.1 eV lower (3% of a mean formation energy) in 6 of them, by at most 0.8 eV. The larger ones among them had had about 50 to 65 starts on PET-MAD, where later ones have 112."], "adsorption_energy_eV": {"reaction": "CH3Cl(g) → CH3Cl*", "rev-vdW-DF2": -0.44, "r²SCAN+rVV10": -0.49, "optB88-vdW": -0.49, "RPBE": 0.01, "range": "0.50 eV, 140% of their mean size (0.05 eV without RPBE)", "signs": "too near zero to tell"}, "formation_energy_eV": {"reaction": "CH4(g) + HCl(g) → CH3Cl* + H2(g)", "rev-vdW-DF2": 0.4, "r²SCAN+rVV10": 0.45, "optB88-vdW": 0.34, "RPBE": 0.95, "range": "0.61 eV, 114% of their mean size (0.11 eV without RPBE)", "signs": "agree"}, "desorption": {"about": "Whole, by detailed balance with an ideal gas, assuming that every collision sticks with no barrier, on 15 sites a nm². It may react sooner. The adsorbate's atoms vibrate harmonically on a rigid slab, with imaginary modes and those under 50 cm⁻¹ raised to that, which understates the entropy of what is loosely bound.", "°C": [200, 300, 400], "rev-vdW-DF2_zero_point_change_on_adsorbing_eV": 0.02, "free_energy_of_adsorption_at_10_Pa_eV": {"rev-vdW-DF2": [0.62, 0.83, 1.03], "r²SCAN+rVV10": [0.58, 0.78, 0.99], "optB88-vdW": [0.58, 0.79, 0.99]}, "log10_rate_constant_per_s": {"rev-vdW-DF2": [10.7, 11.3, 11.7], "r²SCAN+rVV10": [10.2, 10.9, 11.4], "optB88-vdW": [10.2, 10.9, 11.4], "range": [0.5, 0.4, 0.3]}, "unbound_at_this_structure_or_too_weakly_bound_for_a_rate_in": ["RPBE"]}, "in_rev-vdW-DF2": {"bonded": "Cl to 1 Al", "bonds_to_the_slab_Å": {"Cl5–Al(s)": [2.62]}, "own_bonds_Å": {"C1–H2": 1.09, "C1–H3": 1.09, "C1–H4": 1.09, "C1–Cl5": 1.81}, "bader_charge_e": -0.08, "bader_charges_e": {"C1": 0.1, "H2": 0.06, "H3": 0.07, "H4": 0.06, "Cl5": -0.37}, "work_function_eV": {"clean": 4.09, "with_it": 3.48}, "largest_move_of_a_slab_atom_Å": 0.16, "wavenumbers_cm-1": "39 54 61 94 96 146 644 990 994 1314 1409 1418 2970 3075 3090", "poses_and_their_eV_above_it_on_the_structures_mesh": [["Cl to 1 Al", 0.0], ["Cl to 1 Al", 0.02]], "structure_Å": "C1 0.00 0.00 3.39; H2 1.07 0.06 3.16; H3 -0.52 0.92 3.09; H4 -0.18 -0.25 4.44; Cl5 -0.69 -1.35 2.40; Al(s) -0.22 -0.57 -0.05"}, "run_times": ["a search for a fragment's poses with the learned potential PET-MAD (120 atoms): 287 s on 16 vCPUs (AMD EPYC).", "relaxations with a learned potential, and not DFT (120 atoms): 20 s on one shared H100.", "rev-vdW-DF2 relaxation of a slab, 6 runs (115 to 120 atoms): 109 to 383 s each on 16 vCPUs (AMD EPYC, Intel Xeon).", "rev-vdW-DF2 single point on a slab, with a search for lower electronic states, 3 runs (115 to 120 atoms): 36 to 521 s each on 16 vCPUs (AMD EPYC).", "r²SCAN+rVV10 single point on a slab, with a search for lower electronic states, 2 runs (115 to 120 atoms): 228 to 386 s each on 16 vCPUs (AMD EPYC).", "optB88-vdW single point on a slab, with a search for lower electronic states, 2 runs (115 to 120 atoms): 135 to 149 s each on 16 vCPUs (Intel Xeon).", "RPBE single point on a slab, with a search for lower electronic states, 2 runs (115 to 120 atoms): 55 to 85 s each on 16 vCPUs (AMD EPYC).", "rev-vdW-DF2 force constants of an adsorbate by finite differences in the DFT code (120 atoms): 798 s on 16 vCPUs (AMD EPYC)."]}